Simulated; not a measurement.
{"formula": "BaRu2Ge2", "space_group": "Fddd", "property": "dilute substitutional solute", "of": {"solute": "As"}, "method": {"name": "r²SCAN supercell, relaxed in a fixed cell and corrected for its strain", "program": "dft", "known_error": "In pure non-magnetic metals, plain r²SCAN missed 22 measured heats of solution by 0.13 eV on average and up to 0.5, 32 changes of volume by 0.6 Å³ and up to 3.8, with transition metals' the worst, and 18 bindings with a vacancy by 0.07 eV and up to 0.2, and all three heats at saturation were 0.3 to 0.7 eV too high; no compound was checked."}, "notes": ["One atom of As took the place of one of Ge or Ru or Ba in a supercell of 60 atoms that repeats every 10.6 Å, and the atoms were relaxed in the fixed cell. Each of three unlike sites was calculated."], "caution": "Some of these results are doubtful; see the notes after them.", "structure": {"origin_choice": 2, "cell": {"a": 6.479, "b": 10.573, "c": 12.61}, "sites": [["Ba", "8a", 0.125, 0.125, 0.125], ["Ru", "16g", 0.125, 0.125, 0.5012], ["Ge", "16f", 0.125, 0.4487, 0.125]], "relaxed_in": "r²SCAN", "starting_structure": "a calculated one from the Materials Project"}, "values": {"replaces": "Ge", "heat_of_solution_from_its_element_eV": -1.85, "chemical_potential_of_the_replaced_atom_for_that_heat_from_its_element_eV": -1.17, "heat_of_solution_at_saturation_eV": 0.0, "change_of_volume_Å3_per_solute_atom": -1.1}, "ground_state": {"method": "r²SCAN", "program": "dft", "energy_above_hull_meV_per_atom": 0, "magnetic_order": "none"}, "notes_on_the_results": {"notes": ["Its heat of solution on Ge is −1.85 eV, counted from black As (space group Cmce, not its usual form), so dissolving it gives off heat. That is for the growth of the host that favours the solute most, with a chemical potential, counted from the element at 0 K, of −1.17 eV for Ge, in equilibrium with elemental Ru and solid BaRuGe from OQMD. The heat would be 0.76 eV on Ru and 1.74 eV on Ba, in the growth that favours each. So those differences needn't be site preferences. The As prefers the site of Ge to that of Ru by 3.01 eV where the host is grown poorest in Ge, the site of Ge to that of Ru by 1.72 eV where it is poorest in Ru, and the site of Ge to that of Ru by 2.38 eV where it is poorest in Ba. At saturation the heat on Ge is 0.00 eV, with chemical potentials, counted from the elements at 0 K, of −1.15 eV for As and −0.46 eV for Ge, in equilibrium with solid BaRu₂As₂ from the Materials Project. With little or no cost even then, it may dissolve far beyond the dilute limit, or form a compound that isn't listed.", "With the As on Ge, relaxing moves the nearest atoms: 4 Ru by 0.03 Å inwards. The As stays on the site, and as nearest neighbours has 4 Ru at 2.37 to 2.40 Å. By the cell's stress and the host's bulk modulus, each atom of As would shrink the crystal by 1.1 Å³, or 5% of a mean atom's volume. This state has no moments, and no run started with one on the solute.", "On Ru the As would change the volume by +8.8 Å³, and has 4 Ge at 2.62 Å and 1 Ru at 3.02 Å. On Ba it would change the volume by −4.5 Å³, ends 1.25 Å off the site, and has 3 Ru at 2.55 to 2.58 Å and 1 Ge at 2.69 Å.", "No site between the atoms was calculated. Each cell was relaxed again after the As had been pushed 0.3 Å off its place, so that no symmetry could hold it. That lowered the cell's energy by 1.19 eV for the lone As on Ba, and the results above are for that form. A lower form may still have been missed. Zero-point motion and the entropy of vibrations are left out."]}, "run_times": {"this_property": ["Choice of a supercell: 2 s on 16 vCPUs (AMD EPYC).", "r²SCAN single point, 11 runs: from 46 s (10 atoms, 720 k-points) to 6.2 min (60 atoms, 120 k-points) on 16 vCPUs (AMD EPYC), summing to 25 min.", "r²SCAN relaxation in a fixed cell, 10 runs (60 atoms, 16 k-points): from 47 s to 2.0 min (both of those: 4 steps) on 16 vCPUs (AMD EPYC), summing to 13 min.", "Together these used 9.9 vCPU-hours.", "Its runs, timed or not, include those on the perfect crystal, but not any shared ones behind its elements' energies and its competing phases."]}}